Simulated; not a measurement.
{"formula": "CrMnRhSi", "space_group": "F-43m", "property": "orbital make-up of the electronic states", "method": {"name": "r²SCAN, with Löwdin's projections of the states", "program": "our DFT code", "known_error": "In our tests on 61 crystals, our DFT code and VASP agreed within 0.05 eV on a centre and 1 point on a share nine times in ten, but another choice of orbitals often changes a share by 10 to 60% of itself, and typically moves a centre by 0.1 eV, or by 0.3 for an early metal's d and 0.7 for a metal's p."}, "notes": ["Our DFT code projects the states on free atoms' orbitals, made orthogonal by Löwdin's method, and our own script averages over energy, so counts and shares are approximate.", "A shell's centre is the mean energy of the middle 80% of its filled states, over all its element's atoms, and its marks are the means around their 10% and 90% points. Its count includes its share of the bonds, so a formally empty shell has one too.", "Energies are from the Fermi level, and states are counted down to −12 eV, or −17 for Cr 3d and Si 3p. A shell may have gaps between its marks, so its centre is a mean and needn't be a level. Weight in a distant band can pull a mark far out, and the centre too.", "Densities of states are of both spins, and are converged to about 5%, except beside narrow peaks and in dips. Those at the Fermi level are averaged over about 0.1 eV, so beside a steep edge they take in its tail.", "The rest of the states lies in shells that aren't named, such as most elements' outer s, or in no orbital, as between the atoms. Most metals' empty p shells aren't projected on, so their neighbours' counts and shares take in part of that weight.", "The remaining notes are on the crystal's structure and ground state.", "r²SCAN puts the magnetic metals Cr, Fe and Co too low in energy beside many of their compounds, so one that has been made can seem unstable, most of all where that element is among its competing phases.", "r²SCAN can give a metal moments that are too large, or that the real one lacks, and can choose the wrong order."], "values": {"filled_shells": {"Cr 3d": {"electrons_per_atom": 5.3, "centre_eV": -2.78, "lower_mark_eV": -5.5, "upper_mark_eV": -1.1}, "Mn 3d": {"electrons_per_atom": 5.6, "centre_eV": -3.5, "lower_mark_eV": -5.6, "upper_mark_eV": -1.8}, "Rh 4d": {"electrons_per_atom": 8.4, "centre_eV": -4.06, "lower_mark_eV": -6.2, "upper_mark_eV": -1.9}, "Si 3p": {"electrons_per_atom": 3.0, "centre_eV": -5.01, "lower_mark_eV": -7.1, "upper_mark_eV": -1.9}}, "states_at_the_fermi_level_per_eV_per_atom": 0.38, "mean_states_per_eV_per_atom_in_ranges_from_the_fermi_level": {"−1.5 to 0 eV": 0.32, "−0.3 to 0 eV": 0.15, "0 to 0.3 eV": 0.74, "0 to 1.5 eV": 0.99}, "shares_at_the_fermi_level_percent": {"Cr 3d": 63, "Rh 4d": 22, "Si 3p": 6, "Mn 3d": 3, "the rest": 5}, "states_at_the_fermi_level_per_eV_per_atom_of_its_element": {"Cr 3d": 0.96, "Mn 3d": 0.047, "Rh 4d": 0.34, "Si 3p": 0.094}}, "structure": {"cell": {"a": 5.887}, "sites": [["Cr", "4a", 0, 0, 0], ["Mn", "4c", 0.25, 0.25, 0.25], ["Rh", "4b", 0.5, 0.5, 0.5], ["Si", "4d", 0.75, 0.75, 0.75]], "relaxed_in": "r²SCAN", "starting_structure": "a calculated one from the Open Quantum Materials Database"}, "ground_state": {"method": "r²SCAN", "program": "our DFT code", "energy_above_hull_meV_per_atom": 62, "magnetic_order": "ferrimagnetic"}, "notes_on_the_results": {"notes": ["Within 1.5 eV of the Fermi level the density of states, per eV and atom and averaged over about 0.1 eV, is highest (1.50) at +0.55 eV. It stays above half of that from +0.28 to +1.28 eV. Within 1.5 eV of the Fermi level it is lowest (0.12) at −0.20 eV."]}, "run_times": {"this_property": ["Our DFT code, r²SCAN single point with density of states (4 atoms, 11×11×11 k-mesh, 19×19×19 k-mesh for the density of states, spin-polarised): 54 s on 4 vCPUs (AMD EPYC)."]}}